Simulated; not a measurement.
{"series": "The resistivity of foreign atoms between the sites of Pt", "what_changes": "the foreign element", "about": "These values are gathered from the members' own records, and the series may have further members that aren't given here. A pair of members is compared in the methods that have both. The methods disagree on it if two put it in opposite orders, each by more than any stated margin, and it's otherwise too close to tell if one is within that margin. Signs are counted likewise. A percentage is null where the mean size is within the margin. Agreement between methods doesn't show that they're right.", "quantities": [{"quantity": "the added resistivity in the dilute limit, in µΩ·cm per at.%, as a mean over directions", "methods_and_checks": ["The cold residual resistivity of a lone relaxed defect, by plane-wave PAW DFT, with no spin–orbit coupling. This method passed its lab check on elemental metals. The main method differed from the measured residual resistivities of 67 solutes and vacancies, in 12 elemental metals, by 30% on average, where our limit for passing is 35%. The 6 vacancies were off by a factor of 1.6 on average (5 too high), and the 12 solutes in cobalt by a factor of 1.6 on average (11 too low). The worst was a magnetic solute, too low by a factor of 4.9 in r²SCAN, but within a quarter in three other functionals. The main method differed from 6 less certain values, among them Ru's only two, by a factor of 2.3 on average. We found no measurement for Rh, Ir or a compound."], "members": [{"member": "H"}, {"member": "B"}, {"member": "C"}, {"member": "N"}, {"member": "O"}, {"member": "F"}, {"member": "P"}, {"member": "S"}, {"member": "Cl"}]}]}